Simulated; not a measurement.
{"formula": "LiBa3RuO6", "space_group": "R-3c", "property": "band gap", "method": {"name": "HSE06, without phonons or spin–orbit coupling", "program": "dft", "known_error": "In our one test on a magnet of a 4d or 5d metal HSE06's gap was about 2 eV wider than the measured one, and in 44 magnetic insulators of 3d metals it missed by 0.7 eV on average."}, "notes": ["Excitations within a partly filled d shell can absorb light far below this gap.", "Coordinates of k are in the reciprocal axes of the conventional cell.", "The remaining notes are on the crystal's structure and ground state.", "r²SCAN can choose the wrong magnetic order, or give one to a crystal that really has none."], "caution": "The crystal's structure or ground state is in some doubt; see the notes after the results.", "structure": {"cell": {"a": 10.166, "c": 11.438}, "sites": [["Li", "6a", 0, 0, 0.25], ["Ba", "18e", 0.3569, 0, 0.25], ["Ru", "6b", 0, 0, 0], ["O", "36f", 0.0171, 0.1636, 0.3965]], "relaxed_in": "r²SCAN", "starting_structure": "a calculated one from the Open Quantum Materials Database"}, "values": {"band_gap_eV": 2.91, "gap_type": "direct", "valence_top_at": "zone-boundary point k = (0.5, 0, 0.5)", "conduction_bottom_at": "zone-boundary point k = (0.5, 0, 0.5)", "least_direct_gap_eV": 2.91}, "ground_state": {"method": "r²SCAN", "program": "dft", "energy_above_hull_meV_per_atom": 0, "band_gap_eV": 1.64, "magnetic_order": "antiferromagnetic"}, "notes_on_the_results": {"notes": ["The remaining notes are on the crystal's structure and ground state.", "The ground state leaves out spin–orbit coupling, which is strong on Ru, and can change or remove the moments, and with them the order and any gap."]}, "run_times": {"this_property": ["HSE06 single point with band energies (22 atoms, 3×3×3 k-mesh, bands at 3 k-points, spin-polarised): 43 s on 16 vCPUs (Intel Xeon)."]}}